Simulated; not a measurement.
{"formula": "KAg2PS4", "space_group": "I-42m", "property": "phonon spectrum", "method": {"name": "harmonic phonons by finite displacements in r²SCAN", "program": "The DFT code for the forces and phonopy 4.13 for the interpolation, with our own scripts for the force constants and sums", "known_error": "In our tests of r²SCAN on insulators without moments, the highest optical frequency at Γ, without any longitudinal shift, was typically 1.3% from the measured one (91 crystals) and the entropy at 298 K 1.2% (62), with nine in ten within about 6 and 4%, but one soft polar mode was 30% too low."}, "notes": ["The force constants are from frozen waves at 7 distinct wavevectors, on a superlattice that is at least 13 Å across.", "The LO–TO splitting is from Born charges and ε∞ found by perturbation theory with r²SCAN.", "The optical frequencies at Γ are without the shift of the longitudinal modes.", "The sums over the modes are given whether or not the crystal survives to each temperature, and leave out anharmonicity and thermal expansion.", "An instability between the calculated wavevectors could be missed, as could a weak one to a uniform strain.", "The Debye temperature is that of a Debye spectrum with the same mean frequency, and can lie far from the usual one, which rests on the sound waves.", "The dispersion's lines are in the reciprocal axes of the conventional cell, and run from Γ up to the wave that doubles the primitive cell. A point with * is interpolated, which is least sure for the lowest branches, and can make a real mode imaginary. At ζ = 0 the longitudinal modes have their shift for that direction.", "Wavevectors q are in the reciprocal axes of the conventional cell.", "The remaining notes are on the crystal's structure and ground state.", "r²SCAN puts Cu's and Ag's filled d levels too high, so such a compound's gap is typically 0.6 to 1.1 eV too narrow, and can close."], "values": {"has_imaginary_modes": false, "highest_frequency_cm-1": 546, "optical_frequencies_at_gamma_cm-1": [22, 40, 40, 62, 79, 79, 116, 140, 140, 162, 162, 186, 212, 261, 263, 288, 288, 414, 497, 522, 522], "highest_longitudinal_frequency_at_gamma_cm-1": 546, "frequencies_at_zone_boundary_cm-1": {"q = (1/2, 1/2, 0)": [29, 29, 38, 53, 56, 56, 77, 88, 100, 115, 130, 136, 149, 174, 189, 206, 262, 263, 277, 295, 413, 521, 532, 536], "q = (1/2, 0, 1/2)": [30, 35, 46, 48, 68, 72, 77, 86, 104, 114, 117, 126, 155, 168, 192, 204, 262, 265, 283, 289, 413, 512, 533, 543], "q = (0, 0, 1)": [31, 42, 42, 50, 60, 60, 90, 90, 102, 125, 134, 134, 174, 182, 182, 186, 262, 269, 282, 282, 408, 538, 538, 539]}, "dispersion_cm-1": {"(ζ, 0, 0)": {"ζ = 0": [0, 0, 0, 22, 41, 43, 62, 79, 79, 116, 140, 156, 162, 165, 186, 212, 261, 263, 288, 292, 414, 497, 522, 546], "ζ = 1/4*": [25, 25, 29, 49, 54, 56, 61, 79, 81, 120, 137, 142, 155, 162, 190, 210, 262, 263, 288, 291, 414, 501, 526, 546], "ζ = 1/2": [31, 35, 45, 48, 69, 73, 74, 93, 102, 117, 122, 130, 147, 166, 192, 204, 263, 265, 285, 289, 413, 513, 534, 543], "ζ = 3/4*": [32, 38, 43, 57, 58, 68, 84, 95, 107, 114, 125, 136, 168, 172, 190, 190, 263, 268, 282, 284, 410, 528, 539, 540], "ζ = 1": [31, 42, 42, 50, 60, 60, 90, 90, 102, 125, 134, 134, 174, 182, 182, 186, 262, 269, 282, 282, 408, 538, 538, 539]}, "(ζ, ζ, 0)": {"ζ = 0": [0, 0, 0, 22, 41, 43, 62, 79, 79, 116, 140, 156, 162, 165, 186, 212, 261, 263, 288, 292, 414, 497, 522, 546], "ζ = 1/8*": [13, 20, 23, 40, 42, 57, 60, 76, 82, 118, 140, 145, 157, 166, 188, 211, 261, 264, 290, 290, 414, 500, 524, 545], "ζ = 1/4*": [23, 27, 33, 46, 54, 67, 70, 79, 96, 120, 126, 137, 148, 168, 190, 209, 261, 264, 285, 293, 414, 506, 529, 543], "ζ = 3/8*": [25, 36, 37, 47, 55, 58, 80, 86, 101, 119, 123, 134, 148, 172, 190, 207, 263, 263, 280, 295, 414, 515, 534, 537], "ζ = 1/2": [29, 29, 38, 53, 56, 56, 77, 88, 100, 115, 130, 136, 149, 174, 189, 206, 262, 263, 277, 295, 413, 521, 532, 536]}, "(0, 0, ζ)": {"ζ = 0": [0, 0, 0, 22, 41, 41, 69, 79, 79, 137, 140, 140, 162, 162, 186, 212, 261, 266, 288, 288, 414, 522, 522, 537], "ζ = 1/4*": [20, 20, 23, 29, 44, 44, 75, 78, 78, 133, 141, 141, 163, 163, 186, 207, 263, 265, 287, 287, 413, 524, 524, 537], "ζ = 1/2": [27, 33, 33, 44, 53, 53, 80, 80, 93, 123, 141, 141, 169, 169, 187, 194, 264, 266, 285, 285, 411, 530, 530, 538], "ζ = 3/4*": [30, 40, 40, 48, 59, 59, 86, 86, 105, 120, 137, 137, 178, 178, 180, 186, 263, 268, 283, 283, 409, 535, 535, 539], "ζ = 1": [31, 42, 42, 50, 60, 60, 90, 90, 102, 125, 134, 134, 174, 182, 182, 186, 262, 269, 282, 282, 408, 538, 538, 539]}}, "density_of_states": {"bin_width_cm-1": 40, "percent_of_modes": [10, 19, 11, 12, 10, 3, 9, 8, 0, 0, 4, 0, 3, 10]}, "mean_frequency_cm-1": 197, "mean_frequency_by_element_cm-1": {"K": 111, "Ag": 62, "P": 396, "S": 237}, "debye_temperature_of_the_mean_frequency_K": 379, "widest_gap_cm-1": 113, "branch_groups": [{"branches": 16, "range_cm-1": [0, 212], "kinetic_energy_percent": {"S": 40, "Ag": 37, "K": 19}}, {"branches": 2, "range_cm-1": [261, 269], "kinetic_energy_percent": {"S": 88}}, {"branches": 2, "range_cm-1": [277, 295], "kinetic_energy_percent": {"S": 88}}, {"branches": 1, "range_cm-1": [408, 414], "kinetic_energy_percent": {"S": 100}}, {"branches": 3, "range_cm-1": [497, 546], "kinetic_energy_percent": {"P": 62, "S": 38}}], "zero_point_energy_meV_per_atom": 36.7, "vibrational_free_energy_meV_per_atom": {"50 K": 35, "100 K": 30, "200 K": 7, "298 K": -26, "600 K": -167, "1000 K": -413}, "vibrational_entropy_J_per_K_mol_atoms": {"50 K": 6.9, "100 K": 15.3, "200 K": 27.6, "298 K": 36.2, "600 K": 52.6, "1000 K": 65.1}, "isochoric_heat_capacity_J_per_K_mol_atoms": {"50 K": 9.2, "100 K": 15.1, "200 K": 20.3, "298 K": 22.4, "600 K": 24.2, "1000 K": 24.7}, "isochoric_specific_heat_at_298_K_J_per_g_K": 0.433, "mean_on_site_force_constant_N_per_m": {"K": 31, "Ag": 37, "P": 344, "S": 140}, "rms_displacement_along_one_axis_at_298_K_Å": {"K": 0.153, "Ag": 0.194, "P": 0.105, "S": 0.133}, "rms_displacement_along_one_axis_at_0_K_Å": {"K": 0.066, "Ag": 0.058, "P": 0.048, "S": 0.058}, "rms_displacement_by_axis_at_298_K_Å": {"K": {"c": 0.154, "perpendicular to c": 0.152}, "Ag": {"c": 0.253, "perpendicular to c": 0.156}, "P": {"c": 0.116, "perpendicular to c": 0.099}, "S": {"c": 0.152, "perpendicular to c": 0.122}}}, "structure": {"cell": {"a": 6.632, "c": 8.247}, "sites": [["K", "2a", 0, 0, 0], ["Ag", "4d", 0, 0.5, 0.25], ["P", "2b", 0, 0, 0.5], ["S", "8i", 0.1813, 0.1813, 0.3601]], "relaxed_in": "r²SCAN", "starting_structure": "a measured one from the Crystallography Open Database"}, "ground_state": {"method": "r²SCAN", "program": "dft", "energy_above_hull_meV_per_atom": 0, "magnetic_order": "none"}, "notes_on_the_results": {"notes": ["The zone's boundary is listed only where a wave doubles the cell. The softest mode there has 89% of its kinetic energy on Ag, and moves the atoms mostly along c. Ag moves furthest."]}, "run_times": {"this_property": ["r²SCAN single point, 11 runs (8 atoms, 128 k-points): 14 to 22 s each on 4 vCPUs (AMD EPYC), summing to 3.5 min.", "r²SCAN single point, 39 runs: from 9 s (16 atoms, 64 k-points) to 29 s (32 atoms, 32 k-points) on 16 vCPUs (AMD EPYC), summing to 10 min.", "r²SCAN DFPT permittivity and Born charges with their ground state (8 atoms, 5×5×5 k-mesh, further k-points of its own for the field's response): 19 s on 16 vCPUs (Intel Xeon).", "phonopy, phonon spectrum and thermal properties from given force constants (8 atoms): 2 s on 4 vCPUs (AMD EPYC).", "phonopy, phonon density of states from given force constants (8 atoms): 2 s on 4 vCPUs (AMD EPYC).", "phonopy, phonon dispersion from given force constants (8 atoms): 1 s on 4 vCPUs (AMD EPYC).", "Together these used 3.0 vCPU-hours."]}}